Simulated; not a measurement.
{"formula": "Y3GaS6", "space_group": "Cmc2_1", "property": "point defect", "of": {"defect": "Si on Ga's site"}, "method": {"name": "r²SCAN supercell at one k-point, searched from several starting structures in PBEsol, corrected for its size, and set against HSE06's band edges", "program": "VASP 6.6.1, with our DFT code for the band edges and the permittivity, and pydefect 0.10.1 for the correction", "known_error": "Twenty donors' levels were 0.15 eV from measured ones on average, but the seven deeper than 0.1 eV were 0.4 off and the worst 1.4; formation energies were 0.5 eV off for Schottky and Frenkel pairs, nearly all in halides, and a like calculation of neutral oxygen vacancies was 0.8 eV off."}, "notes": ["Charges from +1 to −1 were calculated, in a supercell of 60 atoms whose images lie 10.7 Å apart. There, at one mean-value k-point, away from Γ, VASP relaxed twelve defect structures with PBEsol, and then, with r²SCAN, the best at each charge that the defect held. A relaxation stops, often at its first step in the second functional, once it is predicted to gain under 4 meV more in the first or 8 meV in the second, and that gain is counted. One that runs out of steps may have up to 50 meV left. The size correction (after Kumagai and Oba) uses a static permittivity of 12.3 to 13.3 by axis.", "The remaining notes are on the crystal's structure and ground state.", "The gap in r²SCAN is typically 20 to 30% too narrow, by our tests."], "caution": "Some of these results are doubtful; see the notes after them.", "values": {"host_band_gap_eV": 3.1, "stable_charges": [1, -1], "transition_levels": [{"charges": "+1/-1", "above_valence_band_eV": 2.71, "below_conduction_band_eV": 0.38}], "formation_energy_with_fermi_level_at_valence_band_top_eV": {"+1": -1.6, "-1": 3.82}, "formation_energy_with_fermi_level_in_mid_gap_eV": -0.06, "growth_for_these_energies": {"favours_the_defect": "most", "chemical_potentials_from_elements_at_0_K_eV": {"Si": -0.11, "Ga": -0.45}, "in_equilibrium_with": ["solid Y₂S₃ (structure by analogy)", "solid GaS from the Materials Project", "solid Y₄Si₃S₁₂ (structure by analogy)"]}}, "structure": {"cell": {"a": 10.694, "b": 13.287, "c": 6.451}, "sites": [["Y", "4a", 0, 0.0984, 0], ["Y", "8b", 0.185, 0.4002, 0.0875], ["Ga", "4a", 0, 0.2996, 0.6251], ["S", "4a", 0, 0.2832, 0.2758], ["S", "4a", 0, 0.459, 0.7691], ["S", "8b", 0.1626, 0.03, 0.2928], ["S", "8b", 0.1647, 0.2331, 0.8025]], "relaxed_in": "r²SCAN", "starting_structure": "a calculated one from the Materials Project"}, "ground_state": {"method": "r²SCAN", "program": "our DFT code", "energy_above_hull_meV_per_atom": 0, "magnetic_order": "none"}, "notes_on_the_results": {"notes": ["Aligned by the mean electrostatic potential, HSE06's valence-band top lies 0.39 eV below r²SCAN's, and its conduction-band bottom 0.19 eV above r²SCAN's, whose gap is 2.52 eV with the supercell's settings. Unless it is said below, a deep level stays put while those edges move, so its depth changes by that edge's shift.", "The level (+1/−1) takes more than one electron at once (negative U), and there the charge 0 lies 0.17 eV higher with its electron self-trapped (and its self-interaction taken out).", "At a charge of +1, it has 4 S at 2.10 to 2.16 Å, where Ga had 4 S at 2.26 to 2.31 Å. At a charge of −1, it has 3 S at 2.22 Å, where Ga had 4 S at 2.26 to 2.31 Å (of which 1 S is now 3.97 Å away), and lies 1.4 Å off the site.", "The following capture's numbers are only for information, and aren't settled, since one of its two states is never stable. At a charge of 0 the defect can capture a hole from the valence-band top, which frees 2.88 eV. The atoms then move, by 2.4 amu^½ Å in mass-weighted distance, and give 0.59 eV to phonons, so the emission peaks at 2.29 eV. Of that relaxation, 0.15 eV is the correction for the cell's size, mostly for the ions' polarisation beyond it. The motion and its forces are only those within the cell. By the forces that set off that motion, the phonons' mean energy is 35 meV, and so the Huang–Rhys factor is 17. That makes the band 0.34 eV wide at half its height in the cold, and 0.44 eV at 300 K. The two states' parabolas cross 2.2 eV up, which is the classical barrier to capture without light. Any error in HSE06's gap passes into these energies. This capture is at the level (+1/0), 2.88 eV above the valence-band top and 0.22 eV below the conduction-band bottom. That isn't among the levels above, since the state at a charge of 0 misses being stable by 0.17 eV where it comes nearest. In that state the electron traps itself. 22% of its orbital is on one Si, with 10% on one S nearby. The Si's 4 bonds to S, of 2.10 to 2.16 Å, lengthen by between 0.06 and 0.21 Å.", "With the Fermi level at the valence-band top, the formation energy is 1.28 eV at a charge of 0. By these runs that charge is never stable.", "With the Fermi level less than 1.60 eV above the valence-band top its energy is below zero, so it would form until it had pushed the Fermi level back.", "Only the nearest neighbours are listed, so longer bonds may be left out. HSE06 often makes so wide a gap too narrow, by a few tenths of an eV or, in the widest, by over 2 eV, so levels may lie further from one edge or both than is given, and one just inside the true gap may be missed. The edges' error also passes into the formation energies of charged states, and of those with a shallow or localised carrier."]}, "run_times": {"this_property": ["Our DFT code, r²SCAN single point (20 atoms, 24 k-points): 18 s on 4 vCPUs (AMD EPYC).", "Our DFT code, HSE06 single point with band energies (20 atoms, 36 k-points, bands at 3 k-points): 2.4 min on 32 vCPUs (AMD EPYC).", "Our DFT code, r²SCAN single point with band energies (20 atoms, 54 k-points, bands at 4 k-points): 39 s on 4 vCPUs (AMD EPYC).", "Our DFT code, r²SCAN DFPT Γ-point phonons, permittivity and Born charges with their ground state (20 atoms, 48 k-points, further k-points of its own for the field's response): 91 s on 16 vCPUs (AMD EPYC).", "pydefect, finite-size charge corrections, 14 runs: 2 to 4 s each on 4 vCPUs (AMD EPYC), summing to 32 s.", "Its runs, timed or not, include those on the perfect crystal, and any on an element, but not those behind its hull of competing phases."]}}